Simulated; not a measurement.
{"formula": "HgV2Se4", "space_group": "C2/m", "property": "band gap", "method": {"name": "HSE06, without phonons or spin–orbit coupling", "program": "dft", "known_error": "In our tests HSE06 left no gap in two magnets that are measured to have one of about 1 eV or more."}, "notes": ["The calculation keeps the crystal's symmetry, so it could miss a gap that needs orbitals or charges to order, or atoms to pair.", "The remaining notes are on the crystal's structure and ground state.", "Without a U, r²SCAN+rVV10 can turn an insulating sulfide or selenide with moments into a metal, as r²SCAN did GaV₄S₈ in our tests, though most such metals had no gap in HSE06 either.", "r²SCAN+rVV10 can give a metal moments that are too large, or that the real one lacks, and can choose the wrong order."], "caution": "The crystal's structure or ground state is in some doubt; see the notes after the results.", "structure": {"cell": {"a": 18.458, "b": 3.362, "c": 5.974, "beta": 108.69}, "sites": [["Hg", "2a", 0, 0, 0], ["V", "4i", 0.2477, 0, 0.2304], ["Se", "4i", 0.1591, 0, 0.8232], ["Se", "4i", 0.3346, 0, 0.6647]], "relaxed_in": "r²SCAN+rVV10", "starting_structure": "a calculated one from the Alexandria database"}, "values": {"band_gap_eV": 0.0}, "ground_state": {"method": "r²SCAN+rVV10", "program": "dft", "energy_above_hull_meV_per_atom": 135, "band_gap_eV": 0.0, "band_gap_with_spin_orbit_eV": 0.0, "magnetic_order": "antiferromagnetic", "kind_of_order_is_decided_in_this_method": false}, "notes_on_the_results": {"notes": ["The remaining notes are on the crystal's structure and ground state.", "Another structure of this formula, one built by analogy with a form of HgCr₂Se₄, in space group I4_1/amd, lies 76 meV per atom below the crystal.", "The magnetic order is undecided, since the lowest states are too close to rank with confidence."]}, "run_times": {"this_property": ["HSE06 single point with band energies, 2 runs (14 atoms, 70 k-points, bands at 14 k-points, spin-polarised): 57 to 99 s each on 32 vCPUs.", "PBEsol+U single point, 4 runs (14 atoms, 15 k-points, spin-polarised): 7 to 14 s each on 4 vCPUs (Intel Xeon), summing to 42 s.", "PBEsol+U search for the lowest filling of the orbitals (14 atoms, 15 k-points, spin-polarised, light settings): 63 s on 4 vCPUs (Intel Xeon).", "Together these used 90 vCPU-minutes."]}}